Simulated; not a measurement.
{"formula": "CH4LaNaO7P2", "space_group": "P2_1/c", "property": "Bader charges", "method": {"name": "r²SCAN+rVV10, with Bader's analysis of the density", "program": "our DFT code", "known_error": "In our tests on over 100 crystals, our DFT code's and VASP's mean charges of an element differed by 0.01 e in the median, and by about 0.3 e at most, in perchlorates, where our DFT code's match a calculation with all the electrons."}, "notes": ["Sites are numbered by element in the order of the structure's list, and are given only where an element's atoms differ by 0.05 e or more.", "A Bader charge is not an oxidation state: in a salt it's usually smaller, and in an alloy it also counts how the atoms share the space.", "Our own script averages the atoms' charges, and gives any maximum of the density on a bond between two like atoms of a non-metal or metalloid to those atoms.", "The remaining notes are on the crystal's structure and ground state.", "The gap in r²SCAN+rVV10 is typically 20 to 30% too narrow, by our tests."], "caution": "The crystal's structure or ground state is in some doubt; see the notes after the results.", "structure": {"cell": {"a": 6.828, "b": 14.884, "c": 6.758, "beta": 90.09}, "sites": [["Na", "4e", 0.1889, 0.0391, 0.1476], ["La", "4e", 0.322, 0.5993, 0.1077], ["H", "4e", 0.0486, 0.7267, 0.3742], ["H", "4e", 0.1137, 0.6535, 0.513], ["H", "4e", 0.1974, 0.2173, 0.8854], ["H", "4e", 0.3318, 0.2439, 0.6731], ["C", "4e", 0.2965, 0.1892, 0.7746], ["P", "4e", 0.1704, 0.1034, 0.6389], ["P", "4e", 0.4758, 0.6576, 0.608], ["O", "4e", 0.0091, 0.6477, 0.952], ["O", "4e", 0.0545, 0.661, 0.3834], ["O", "4e", 0.1224, 0.025, 0.7794], ["O", "4e", 0.3114, 0.066, 0.4796], ["O", "4e", 0.3647, 0.5932, 0.7431], ["O", "4e", 0.3657, 0.7459, 0.5784], ["O", "4e", 0.4796, 0.1131, 0.091]], "relaxed_in": "r²SCAN+rVV10", "starting_structure": "a measured one from the Crystallography Open Database"}, "values": {"mean_charges_e": {"Na": 0.9, "La": 2.31, "H": 0.35, "C": -1.38, "P": 3.68, "O": -1.51}, "charges_of_unlike_sites_e": {"H1": 0.63, "H2": 0.59, "H3": 0.07, "H4": 0.09, "O1": -1.55, "O2": -1.23, "O3": -1.57, "O4": -1.56, "O5": -1.56, "O6": -1.54, "O7": -1.56}, "mean_basin_volumes_Å3": {"Na": 8.5, "La": 18.1, "H": 3.6, "C": 12.3, "P": 3.3, "O": 16.0}}, "ground_state": {"method": "r²SCAN+rVV10", "program": "our DFT code", "energy_above_hull_meV_per_atom": 71, "magnetic_order": "none"}, "notes_on_the_results": {"notes": ["The remaining notes are on the crystal's structure and ground state.", "Started from a learned potential's guess instead, DFT relaxes the crystal into another form, with space group P2_1/c and 10.77 Å³ per atom, which is 3 meV per atom lower."]}, "run_times": {"this_property": ["Our DFT code, r²SCAN+rVV10 single point with Bader charges (64 atoms, 60 k-points): 38 s on 16 vCPUs (AMD EPYC)."]}}